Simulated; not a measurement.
{"formula": "KCu2TeCl8", "space_group": "P-1", "property": "magnetic ground state among collinear orders", "method": {"name": "r²SCAN+rVV10", "program": "dft", "known_error": "On insulators without a U in our tests, it told rightly whether a magnet has a net moment or is an antiferromagnet in 124 of 135, missed measured ordered moments by 0.4 μB on average, and gave an order to 9 of 22 that really have none. Its competing phases and elements may have used any of our builds. Put on one zero, their energies agreed within 0.13 meV per atom in nine of ten, but about one magnetic run in fifty ended in another state."}, "notes": ["The moments are spins alone, and a site's is that within a sphere whose radius is about 0.4 of its atom's shortest bond.", "A label such as Cl4 counts that element's sites, in the structure's order.", "The values with spin–orbit coupling rest on a further run, with no atom moved and the spins started along c. All the others leave it out.", "r²SCAN binds monovalent Cu in halides too weakly against divalent Cu and the metal, by 0.3 to 0.5 eV for each Cu atom in our tests against measurement. So it makes the real CuCl, CuBr and CuI unstable, and halides with less Cu too stable.", "Without a U, the gap in r²SCAN+rVV10 of a compound with moments on an open d shell can be several times too narrow."], "caution": "Some of these results are doubtful; see the notes after them.", "values": {"magnetic_order": "antiferromagnetic", "kind_of_order_is_decided_in_this_method": true, "net_moment_μB_per_formula_unit": 0.0, "site_moments_μB": {"Cu": [0.34, -0.34], "Cl4": [0.08, -0.08]}, "with_spin_orbit": {"sizes_of_spin_moments_μB": {"Cu": 0.34}}, "without_it_on_the_same_k_points": {"sizes_of_spin_moments_μB": {"Cu": 0.34}}, "list_of_orders": [{"order": "the ground state's order (spins opposed in none of the Cu–Cu pairs at 3.01 Å, none at 5.53 Å, none at 6.11 Å and all at 6.52 Å)", "energy_meV_per_magnetic_atom": -2.6}, {"order": "spins opposed in none of the Cu–Cu pairs at 3.01 Å, all at 5.53 Å, all at 6.11 Å and all at 6.52 Å", "energy_meV_per_magnetic_atom": -2.2}, {"order": "spins opposed in none of the Cu–Cu pairs at 3.01 Å, all at 5.53 Å, none at 6.11 Å and all at 6.52 Å", "energy_meV_per_magnetic_atom": -1.7}, {"order": "spins opposed in none of the Cu–Cu pairs at 3.01 Å, none at 5.53 Å, all at 6.11 Å and all at 6.52 Å", "energy_meV_per_magnetic_atom": -1.7}, {"order": "parallel spins", "energy_meV_per_magnetic_atom": 0}, {"order": "spins opposed in all of the Cu–Cu pairs at 3.01 Å, none at 5.53 Å, all at 6.11 Å and 2/3 at 6.52 Å", "energy_meV_per_magnetic_atom": 58}]}, "structure": {"cell": {"a": 6.125, "b": 6.529, "c": 8.498, "alpha": 70.86, "beta": 80.32, "gamma": 82.25}, "sites": [["K", "1a", 0, 0, 0], ["Cu", "2i", 0.4766, 0.5251, 0.8212], ["Te", "1g", 0, 0.5, 0.5], ["Cl", "2i", 0.0943, 0.5062, 0.7862], ["Cl", "2i", 0.1509, 0.8616, 0.3491], ["Cl", "2i", 0.3825, 0.2978, 0.4426], ["Cl", "2i", 0.4909, 0.7703, 0.9584]], "relaxed_in": "r²SCAN+rVV10", "starting_structure": "a calculated one from the Alexandria database"}, "ground_state": {"method": "r²SCAN+rVV10", "program": "dft", "energy_above_hull_meV_per_atom": 53}, "notes_on_the_results": {"notes": ["By their coarse meshes of k-points, the list's energies can be several meV off.", "Spins are parallel out to 6.13 Å, and opposed in all of the Cu–Cu pairs at 6.52 Å and in all at 6.79 Å. The spins form alternating (010) layers, 6.1 Å apart.", "This is the lowest state found from 23 collinear starts. The list's distances and energies, per Cu, are from rougher runs with fewer k-points, on the structure relaxed from parallel spins. With the full k-points, and relaxed only where that promised a gain, this state lies 2.6 meV per Cu below parallel spins. Relaxing this order promised next to no gain, so its structure is the one to which the parallel start relaxed. The list leaves out further states, from +0.3 up."]}}